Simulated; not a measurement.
{"material": "Cr on InGaP₂(001)", "family": "semiconductors under one contact", "design": {"semiconductor": "InGaP2", "face": "(001)", "contact": "Cr"}, "name": "Cr on InGaP₂(001)", "semiconductor": "InGaP2", "semiconductor_face": "(001)", "contact": "Cr", "contact_structure": "bcc", "contact_space_group": "Im-3m", "spin": "none, so any magnetic order is left out", "terminating_element": null, "segregated_element": null, "method": "Periodic cells of alternating semiconductor and contact, each with two interfaces and its own orientation of the contact, which takes the strain. The learned potential PET-MAD chose each cell's endings and arrangement. Our DFT code then relaxed all but the semiconductor's middle in r²SCAN (PAW, 480 eV). A barrier joins r²SCAN's Fermi level to the bulk's HSE06 band edges through the electrostatic potential in that middle, with spin–orbit coupling in the valence edge. It and the interface energy are means of the cell's two interfaces. The interface energy is against the bulk semiconductor and the strained contact, whose strain energy is the learned potential's, at the chemical potentials given, which are in the middle of any range that is left free, and against the pure element for any added atoms. That with no reservoir has each cell at the potentials that favour it least, of those that the two crystals allow with the difference between the two mixed elements held as given. A relaxation has settled once its forces are under 0.12 eV/Å and the next step promises under 0.03 eV, or once they are under 0.35 eV/Å and two steps have gained under 0.03 eV.", "check_against_measurements": {"summary": "The calculated electron barriers were compared with 84 published values, for cleanly laid metals and a few silicides on 16 semiconductors, and their difference between two semiconductors under one contact was 0.42 eV off (root mean square), or 0.38 eV without two partly finished cases. Diamond, SiC, GaN and ZnO were then set aside, as their barriers had been 0.6 to 1.2 eV off in separate checks of changing the contact, and on the other eleven it was 0.30 eV off, against 0.58 eV for predicting none, with barriers that were 0.16 eV too low on average, and nearly 0.4 eV on ZnS, ZnTe and CdTe. The difference between two contacts on one III–V crystal was worse than predicting none, and so was that between two nitrides or other such compounds on Si or Ge. On Ge, counting a later comparison, six of the seven contacts that were calculated under 0.35 eV measure 0.49 to 0.60. The ordered alloys, InAs, GaSb, AlSb, AlP, BP, BAs, BeTe, CdSe, the polar faces of CdS, compound contacts on any of these but Si and Ge, hole barriers, interface energies and the effect of changing the face are unchecked.", "properties": {"electron barrier": {"bar": "missed, with an error in a change of 0.42 eV, against a bar of 0.40 and 1.50 for predicting no change, once two partly finished cases are counted", "least_change_taken_as_resolved": "0.45 eV"}}, "failed": {"a barrier's change between two contacts on one III–V crystal": "an error in a change of 0.22 eV, against a bar of 0.40 and 0.17 for predicting no change", "a barrier's change between two nitrides or other such compounds on Si or Ge": "an error in a change of 0.36 eV, against a bar of 0.40 and 0.26 for predicting no change"}}, "notes": ["every interface is clean and at 0 K; the search lets the outer 3 to 4 Å of each crystal mix, which for a reactive metal can take up most or all of the contact, as that may be only 11 Å thick", "the search is short and can miss the lowest arrangement, and the barriers have no image lowering or band bending", "the k-mesh is shifted to leave out the zone's centre, so states at a band's very edge aren't sampled; a negative barrier means that the Fermi level lies in the band, and its size is rough", "VASP supplied the band edges' small steps from the k-mesh to the true extrema, and the spin–orbit shift", "the two mixed elements' chemical potentials differ as the energies of formation of InP and GaP do, or as nearly as the contact allows", "InGaP₂ is an ordered crystal, which stands for the alloy with equal parts"], "caution": "Some of these results are doubtful; see the notes after them.", "electron_barrier_eV": 0.73, "hole_barrier_eV": 1.0, "hse06_band_gap_eV": 1.73, "interface_energy_J_per_m2": 1.06, "interface_energy_with_no_reservoir_J_per_m2": 1.27, "values_are": "means over the cells", "cells_without_a_result": 0, "barrier_standard_error_eV": 0.23, "barrier_standard_error_is": "from these cells' scatter", "chemical_potentials_against_the_elements_eV": {"In": -0.35, "Ga": -0.64, "P": -0.35, "Cr": 0.0}, "cells": [{"contact_face": "(100)", "contact_strains_percent": [0.0, 0.0], "area_angstrom2": 64.1, "formula": "Cr72Ga16In16P38", "electron_barrier_eV": 0.51, "hole_barrier_eV": 1.23, "interface_energy_J_per_m2": 0.97, "rough_electron_barriers_at_the_semiconductors_upper_and_lower_faces_from_the_field_in_its_middle_eV": [0.57, 0.45], "k_mesh": [4, 4, 1], "largest_force_eV_per_angstrom": 0.094, "relaxation_settled": true, "thickest_mixed_layer_angstrom": 0.0, "contact_atoms": 72, "contact_atoms_over_3.6_angstrom_from_the_semiconductors": 46, "structure_from_the_learned_potential": {"lattice_angstrom": [[8.004, 0.0, 0.0], [0.0, 8.004, 0.0], [-3.986, -0.01, 37.106]], "species": ["Cr", "Cr", "Cr", "Cr", "Cr", "Cr", "Cr", "Cr", "Cr", "Cr", "Cr", "Cr", "Cr", "Cr", "Cr", "Cr", "Cr", "Cr", "Cr", "Cr", "Cr", "Cr", "Cr", "Cr", "P", "P", "P", "P", "P", "In", "In", "In", "In", "P", "P", "P", "P", "Ga", "Ga", "Ga", "Ga", "P", "P", "P", "P", "In", "In", "In", "In", "P", "P", "P", "P", "Ga", "Ga", "Ga", "Ga", "P", "P", "P", "P", "In", "In", "In", "In", "P", "P", "P", "P", "Ga", "Ga", "Ga", "Ga", "P", "P", "P", "P", "In", "In", "In", "In", "P", "P", "P", "P", "Ga", "Ga", "Ga", "Ga", "P", "P", "P", "P", "P", "Cr", "Cr", "Cr", "Cr", "Cr", "Cr", "Cr", "Cr", "Cr", "Cr", "Cr", "Cr", "Cr", "Cr", "Cr", "Cr", "Cr", "Cr", "Cr", "Cr", "Cr", "Cr", "Cr", "Cr", "Cr", "Cr", "Cr", "Cr", "Cr", "Cr", "Cr", "Cr", "Cr", "Cr", "Cr", "Cr", "Cr", "Cr", "Cr", "Cr", "Cr", "Cr", "Cr", "Cr", "Cr", "Cr", "Cr", "Cr"], "cartesian_positions_angstrom": [[1.974, 6.004, -15.778], [3.979, 8.006, -15.775], [3.979, 4.001, -15.775], [5.984, 6.004, -15.775], [7.981, 8.002, -15.714], [5.98, 2.003, -15.708], [7.981, 4.006, -15.714], [1.978, 2.003, -15.705], [1.981, 8.004, -14.323], [1.981, 4.003, -14.323], [5.978, 4.003, -14.32], [5.978, 8.004, -14.321], [7.983, 2.002, -14.306], [3.98, 6.004, -14.322], [7.981, 6.003, -14.285], [3.979, 2.002, -14.272], [3.978, 7.973, -13.036], [3.977, 4.039, -13.036], [1.994, 6.004, -12.98], [5.97, 6.005, -12.974], [7.982, 4.017, -12.892], [7.981, 7.987, -12.891], [5.906, 2.001, -12.801], [2.059, 2.002, -12.792], [7.984, 2.0, -11.897], [2.066, 4.097, -11.754], [5.884, 7.918, -11.752], [2.066, 7.913, -11.756], [5.885, 4.091, -11.754], [2.091, 2.012, -9.923], [6.01, 6.008, -9.926], [2.016, 6.009, -9.922], [5.922, 2.009, -9.911], [0.007, 2.006, -8.383], [0.008, 6.007, -8.362], [4.012, 6.007, -8.348], [4.001, 2.006, -8.274], [0.002, 0.017, -7.047], [0.002, 3.996, -7.046], [4.003, 7.99, -7.002], [4.003, 4.026, -7.001], [6.015, -0.002, -5.732], [6.015, 4.005, -5.732], [1.994, 8.001, -5.731], [1.994, 4.005, -5.73], [6.003, 6.003, -4.164], [6.003, 2.001, -4.164], [2.001, 6.003, -4.164], [2.001, 2.001, -4.164], [8.004, 6.003, -2.616], [0.0, 2.001, -2.616], [4.002, 6.003, -2.616], [4.002, 2.001, -2.616], [0.0, 0.0, -1.308], [0.0, 4.002, -1.308], [4.002, 8.004, -1.308], [4.002, 4.002, -1.308], [6.003, 0.0, 0.0], [6.003, 4.002, 0.0], [2.001, 8.004, 0.0], [2.001, 4.002, 0.0], [6.003, 6.003, 1.549], [6.003, 2.001, 1.549], [2.001, 6.003, 1.549], [2.001, 2.001, 1.549], [8.004, 6.003, 3.098], [0.0, 2.001, 3.098], [4.002, 6.003, 3.098], [4.002, 2.001, 3.098], [0.0, 0.0, 4.406], [0.0, 4.002, 4.406], [4.002, 8.004, 4.406], [4.002, 4.002, 4.406], [6.0, -0.016, 5.72], [6.001, 4.007, 5.72], [2.005, 7.989, 5.719], [2.005, 4.007, 5.72], [5.969, 1.996, 7.236], [2.029, 1.997, 7.236], [6.002, 5.998, 7.282], [1.999, 5.999, 7.281], [8.001, 1.984, 8.742], [3.999, 1.987, 8.841], [4.0, 5.989, 8.854], [8.004, 5.985, 8.855], [0.001, 0.076, 10.122], [8.004, 3.892, 10.121], [4.003, 3.984, 10.144], [4.002, 7.993, 10.144], [2.073, 0.072, 11.672], [5.929, 3.907, 11.673], [5.93, 0.072, 11.672], [2.073, 3.91, 11.674], [-0.0, 5.993, 11.897], [0.001, 0.051, 12.77], [0.001, 3.929, 12.768], [5.988, 5.99, 12.831], [2.016, 5.991, 12.834], [4.002, 3.978, 12.901], [4.002, -0.0, 12.902], [2.026, 1.99, 12.957], [5.98, 1.989, 12.957], [8.0, 1.991, 14.209], [3.999, 5.994, 14.215], [3.999, 1.992, 14.242], [2.002, 3.989, 14.261], [5.996, -0.006, 14.26], [5.996, 3.989, 14.261], [2.003, -0.004, 14.261], [8.002, 5.993, 14.281], [2.002, 5.994, 15.66], [5.993, 5.994, 15.66], [7.999, -0.007, 15.657], [8.0, 3.991, 15.657], [3.997, 3.994, 15.708], [3.997, -0.011, 15.708], [1.997, 1.992, 15.714], [5.998, 1.992, 15.715], [7.999, 5.994, 17.091], [5.998, 3.992, 17.097], [7.999, 1.992, 17.09], [5.998, 7.995, 17.096], [3.997, 5.994, 17.09], [1.996, 3.992, 17.097], [3.997, 1.992, 17.102], [1.996, 7.995, 17.097], [7.998, 7.995, 18.508], [5.997, 5.994, 18.507], [7.998, 3.992, 18.508], [5.996, 1.992, 18.542], [3.996, 7.996, 18.538], [1.995, 5.994, 18.508], [3.996, 3.992, 18.538], [1.995, 1.992, 18.541], [7.998, 1.992, 19.957], [5.996, 7.996, 19.95], [7.998, 5.994, 19.941], [5.996, 3.992, 19.95], [3.996, 1.992, 19.967], [1.995, 7.996, 19.95], [3.996, 5.994, 19.954], [1.996, 3.992, 19.951]]}, "structure_relaxed_in_r2scan": {"lattice_angstrom": [[8.004, 0.0, 0.0], [0.0, 8.004, 0.0], [-3.985, -0.015, 37.027]], "species": ["Cr", "Cr", "Cr", "Cr", "Cr", "Cr", "Cr", "Cr", "Cr", "Cr", "Cr", "Cr", "Cr", "Cr", "Cr", "Cr", "Cr", "Cr", "Cr", "Cr", "Cr", "Cr", "Cr", "Cr", "P", "P", "P", "P", "P", "In", "In", "In", "In", "P", "P", "P", "P", "Ga", "Ga", "Ga", "Ga", "P", "P", "P", "P", "In", "In", "In", "In", "P", "P", "P", "P", "Ga", "Ga", "Ga", "Ga", "P", "P", "P", "P", "In", "In", "In", "In", "P", "P", "P", "P", "Ga", "Ga", "Ga", "Ga", "P", "P", "P", "P", "In", "In", "In", "In", "P", "P", "P", "P", "Ga", "Ga", "Ga", "Ga", "P", "P", "P", "P", "P", "Cr", "Cr", "Cr", "Cr", "Cr", "Cr", "Cr", "Cr", "Cr", "Cr", "Cr", "Cr", "Cr", "Cr", "Cr", "Cr", "Cr", "Cr", "Cr", "Cr", "Cr", "Cr", "Cr", "Cr", "Cr", "Cr", "Cr", "Cr", "Cr", "Cr", "Cr", "Cr", "Cr", "Cr", "Cr", "Cr", "Cr", "Cr", "Cr", "Cr", "Cr", "Cr", "Cr", "Cr", "Cr", "Cr", "Cr", "Cr"], "cartesian_positions_angstrom": [[1.982, 6.01, -15.724], [3.981, 8.016, -15.762], [3.981, 4.005, -15.762], [5.98, 6.01, -15.724], [7.983, 8.006, -15.728], [5.982, 2.008, -15.7], [7.983, 4.014, -15.728], [1.98, 2.008, -15.698], [1.982, 8.008, -14.341], [1.982, 4.013, -14.341], [5.98, 4.013, -14.341], [5.98, 8.008, -14.34], [7.984, 2.008, -14.25], [3.981, 6.01, -14.295], [7.983, 6.01, -14.275], [3.981, 2.008, -14.281], [3.981, 8.027, -13.037], [3.981, 3.994, -13.037], [1.952, 6.01, -12.929], [6.011, 6.01, -12.929], [7.984, 3.996, -12.894], [7.984, 8.024, -12.893], [5.959, 2.008, -12.813], [2.005, 2.008, -12.809], [7.984, 2.009, -11.786], [2.083, 4.082, -11.771], [5.877, 7.939, -11.771], [2.083, 7.938, -11.771], [5.878, 4.08, -11.772], [2.01, 2.007, -9.894], [6.034, 6.009, -9.964], [1.975, 6.009, -9.96], [5.981, 2.006, -9.889], [-0.004, 2.004, -8.3], [-0.0, 6.007, -8.369], [4.004, 6.007, -8.417], [3.994, 2.005, -8.332], [-0.002, 0.005, -7.021], [-0.002, 4.004, -7.021], [4.0, 7.986, -7.046], [4.0, 4.026, -7.046], [5.995, -0.008, -5.722], [5.995, 4.011, -5.722], [2.006, 7.996, -5.722], [2.006, 4.011, -5.722], [6.003, 6.003, -4.164], [6.003, 2.001, -4.164], [2.001, 6.003, -4.164], [2.001, 2.001, -4.164], [8.004, 6.003, -2.616], [0.0, 2.001, -2.616], [4.002, 6.003, -2.616], [4.002, 2.001, -2.616], [0.0, 0.0, -1.308], [0.0, 4.002, -1.308], [4.002, 8.004, -1.308], [4.002, 4.002, -1.308], [6.003, 0.0, 0.0], [6.003, 4.002, 0.0], [2.001, 8.004, 0.0], [2.001, 4.002, 0.0], [6.003, 6.003, 1.549], [6.003, 2.001, 1.549], [2.001, 6.003, 1.549], [2.001, 2.001, 1.549], [8.004, 6.003, 3.098], [0.0, 2.001, 3.098], [4.002, 6.003, 3.098], [4.002, 2.001, 3.098], [0.0, 0.0, 4.406], [0.0, 4.002, 4.406], [4.002, 8.004, 4.406], [4.002, 4.002, 4.406], [5.999, -0.008, 5.723], [5.999, 4.007, 5.723], [2.005, 7.996, 5.723], [2.005, 4.007, 5.723], [5.97, 1.999, 7.27], [2.032, 1.999, 7.27], [6.014, 6.001, 7.298], [1.988, 6.001, 7.298], [8.003, 1.996, 8.779], [4.001, 1.998, 8.881], [4.001, 6.0, 8.858], [8.003, 5.999, 8.885], [-0.002, 0.088, 10.152], [8.002, 3.903, 10.151], [4.0, 4.019, 10.175], [4.0, 7.98, 10.175], [2.079, 0.098, 11.662], [5.92, 3.89, 11.663], [5.92, 0.098, 11.663], [2.079, 3.891, 11.662], [-0.003, 5.997, 11.855], [-0.003, 0.015, 12.787], [-0.003, 3.974, 12.787], [5.983, 5.996, 12.835], [2.015, 5.996, 12.835], [3.999, 4.003, 12.895], [3.999, -0.014, 12.895], [1.956, 1.994, 12.958], [6.042, 1.994, 12.959], [8.001, 1.994, 14.229], [3.999, 5.996, 14.223], [3.998, 1.994, 14.237], [1.998, 3.996, 14.254], [5.999, -0.008, 14.254], [5.999, 3.997, 14.254], [1.999, -0.008, 14.254], [8.001, 5.996, 14.24], [2.003, 5.996, 15.67], [5.994, 5.996, 15.669], [8.001, -0.005, 15.647], [8.001, 3.994, 15.647], [3.998, 3.994, 15.668], [3.998, -0.006, 15.668], [1.997, 1.994, 15.696], [6.0, 1.994, 15.696], [8.0, 5.996, 17.058], [5.999, 3.996, 17.063], [8.0, 1.994, 17.063], [5.999, 7.995, 17.063], [3.998, 5.996, 17.06], [1.998, 3.996, 17.063], [3.998, 1.994, 17.075], [1.998, 7.995, 17.063], [8.0, 7.995, 18.463], [5.997, 5.996, 18.487], [8.0, 3.996, 18.463], [5.999, 1.994, 18.504], [3.998, 7.997, 18.484], [1.999, 5.996, 18.487], [3.998, 3.994, 18.484], [1.998, 1.994, 18.504], [8.0, 1.994, 19.91], [5.996, 7.997, 19.892], [8.0, 5.996, 19.898], [5.996, 3.994, 19.892], [3.998, 1.994, 19.923], [2.0, 7.998, 19.892], [3.998, 5.996, 19.913], [2.0, 3.994, 19.892]]}}, {"contact_face": "(100)", "contact_strains_percent": [0.0, 0.0], "area_angstrom2": 80.1, "formula": "Cr83Ga20In21P46", "electron_barrier_eV": 0.96, "hole_barrier_eV": 0.77, "interface_energy_J_per_m2": 1.14, "k_mesh": [4, 4, 1], "largest_force_eV_per_angstrom": 0.103, "relaxation_settled": true, "thickest_mixed_layer_angstrom": 0.4, "contact_atoms": 83, "contact_atoms_over_3.6_angstrom_from_the_semiconductors": 43, "structure_from_the_learned_potential": {"lattice_angstrom": [[4.002, 8.004, 0.0], [-8.004, 4.002, 0.0], [0.475, 4.141, 36.536]], "species": ["Cr", "Cr", "Cr", "Cr", "Cr", "Cr", "Cr", "Cr", "Cr", "Cr", "Cr", "Cr", "Cr", "Cr", "Cr", "Cr", "Cr", "Cr", "Cr", "Cr", "P", "P", "Cr", "P", "Cr", "Cr", "Cr", "Cr", "Cr", "Cr", "P", "P", "P", "In", "In", "In", "In", "In", "P", "P", "P", "P", "P", "Ga", "Ga", "Ga", "Ga", "Ga", "P", "P", "P", "P", "P", "In", "In", "In", "In", "In", "P", "P", "P", "P", "P", "Ga", "Ga", "Ga", "Ga", "Ga", "P", "P", "P", "P", "P", "In", "In", "In", "In", "In", "P", "P", "P", "P", "P", "Ga", "Ga", "Ga", "Ga", "Ga", "P", "P", "P", "P", "P", "In", "In", "In", "In", "In", "P", "P", "P", "P", "P", "Ga", "In", "Ga", "Ga", "Ga", "P", "P", "Cr", "Ga", "Cr", "Cr", "Cr", "Cr", "Cr", "P", "P", "P", "Cr", "Cr", "Cr", "Cr", "Cr", "Cr", "Cr", "Cr", "Cr", "Cr", "Cr", "Cr", "Cr", "Cr", "Cr", "Cr", "Cr", "Cr", "Cr", "Cr", "Cr", "Cr", "Cr", "Cr", "Cr", "Cr", "Cr", "Cr", "Cr", "Cr", "Cr", "Cr", "Cr", "Cr", "Cr", "Cr", "Cr", "Cr", "Cr", "Cr", "Cr", "Cr", "Cr", "Cr", "Cr", "Cr", "Cr", "Cr", "Cr", "Cr"], "cartesian_positions_angstrom": [[0.191, 2.846, -15.453], [0.579, 5.646, -15.423], [-2.616, 3.264, -15.42], [3.778, 8.04, -15.427], [0.968, 8.458, -15.414], [-5.416, 3.641, -15.381], [-4.621, 9.236, -15.393], [-2.218, 6.065, -15.37], [-5.016, 6.438, -15.348], [-1.819, 8.859, -15.345], [-1.434, 1.657, -14.165], [2.101, 6.808, -14.03], [-0.951, 4.478, -14.016], [-0.616, 7.308, -13.968], [-3.42, 7.652, -13.933], [1.781, 3.995, -13.939], [-3.068, 10.475, -13.934], [-6.666, 5.232, -13.934], [-0.131, 10.075, -13.896], [-3.763, 4.817, -13.883], [3.59, 8.063, -12.773], [-5.429, 3.635, -12.732], [0.043, 2.745, -12.682], [-2.388, 3.241, -12.644], [0.614, 5.717, -12.645], [-4.69, 9.234, -12.569], [-5.104, 6.287, -12.52], [-1.796, 9.031, -12.507], [-2.173, 6.016, -12.497], [1.225, 8.608, -12.498], [-0.506, 7.401, -11.587], [-3.439, 7.642, -11.532], [1.59, 3.967, -11.518], [1.94, 6.438, -10.054], [-1.954, 9.954, -9.984], [-2.054, 1.627, -9.976], [-5.92, 5.784, -9.901], [-2.039, 5.638, -9.821], [-4.016, 10.066, -8.433], [-0.01, 1.977, -8.416], [-3.992, 2.061, -8.329], [0.025, 6.016, -8.331], [-3.998, 5.985, -8.219], [-4.003, 4.003, -6.943], [-4.006, 8.064, -7.046], [-0.012, 0.004, -7.045], [0.042, 4.004, -7.058], [-0.016, 8.025, -7.029], [-6.032, 3.995, -5.701], [2.015, 4.001, -5.721], [1.996, 8.004, -5.724], [-1.959, 3.993, -5.714], [-2.009, 8.019, -5.722], [-2.001, 10.005, -4.164], [-6.003, 6.003, -4.164], [2.001, 6.003, -4.164], [-2.001, 2.001, -4.164], [-2.001, 6.003, -4.164], [0.0, 10.005, -2.616], [-4.002, 6.003, -2.616], [-4.002, 10.005, -2.616], [0.0, 2.001, -2.616], [0.0, 6.003, -2.616], [-4.002, 4.002, -1.308], [-4.002, 8.004, -1.308], [0.0, 0.0, -1.308], [0.0, 4.002, -1.308], [0.0, 8.004, -1.308], [-6.003, 4.002, 0.0], [2.001, 4.002, 0.0], [2.001, 8.004, 0.0], [-2.001, 4.002, 0.0], [-2.001, 8.004, 0.0], [-2.001, 10.005, 1.549], [-6.003, 6.003, 1.549], [2.001, 6.003, 1.549], [-2.001, 2.001, 1.549], [-2.001, 6.003, 1.549], [0.0, 10.005, 3.098], [-4.002, 6.003, 3.098], [-4.002, 10.005, 3.098], [0.0, 2.001, 3.098], [0.0, 6.003, 3.098], [-4.002, 4.002, 4.406], [-4.002, 8.004, 4.406], [0.0, 0.0, 4.406], [0.0, 4.002, 4.406], [0.0, 8.004, 4.406], [-5.994, 4.0, 5.713], [2.003, 4.003, 5.705], [2.003, 8.0, 5.73], [-2.021, 3.972, 5.708], [-1.995, 8.007, 5.708], [-5.967, 6.009, 7.255], [-2.044, 5.981, 7.234], [2.014, 5.99, 7.279], [-1.946, 10.015, 7.271], [-2.095, 1.992, 7.3], [-0.013, 2.074, 8.755], [-0.042, 6.062, 8.758], [-3.938, 9.818, 8.807], [-4.005, 5.99, 8.875], [-0.045, 10.019, 8.987], [0.131, 4.068, 10.108], [3.913, 7.946, 10.201], [-3.66, 4.06, 10.262], [-0.553, 7.961, 10.279], [-3.545, 7.906, 10.301], [2.012, 5.41, 11.656], [-1.147, 5.709, 11.721], [-2.106, 7.626, 12.423], [-0.1, 1.482, 12.5], [-2.764, 4.381, 12.591], [0.268, 4.176, 12.61], [0.64, 7.094, 12.617], [-4.439, 10.793, 12.72], [-4.818, 7.756, 12.712], [-1.998, 10.035, 12.771], [-5.17, 5.156, 12.799], [-2.89, 1.696, 12.844], [-4.225, 3.3, 13.967], [-0.578, 8.568, 14.028], [1.857, 5.403, 14.045], [-0.939, 5.807, 14.042], [-1.362, 3.032, 14.042], [-6.877, 3.829, 14.058], [-6.499, 6.648, 14.06], [2.327, 8.135, 14.069], [-3.447, 8.93, 14.114], [-3.636, 6.19, 14.103], [-0.117, 1.387, 15.44], [-5.326, 4.988, 15.447], [0.264, 4.184, 15.44], [-2.133, 7.385, 15.446], [-2.941, 1.797, 15.44], [0.664, 6.989, 15.444], [-1.754, 10.192, 15.46], [-2.524, 4.586, 15.449], [-4.551, 10.591, 15.505], [-4.958, 7.784, 15.507], [-4.146, 3.38, 16.841], [-0.536, 8.587, 16.865], [-0.943, 5.785, 16.861], [-1.343, 2.985, 16.866], [-6.942, 3.789, 16.889], [-3.34, 8.994, 16.912], [-3.746, 6.183, 16.899], [2.265, 8.189, 16.887], [1.861, 5.388, 16.883], [-6.547, 6.588, 16.893], [-5.345, 4.988, 18.311], [-1.743, 10.193, 18.302], [-2.141, 7.39, 18.297], [-2.547, 4.584, 18.285], [-0.139, 1.382, 18.296], [-4.539, 10.587, 18.331], [-4.943, 7.785, 18.326], [-2.943, 1.785, 18.277], [0.66, 6.989, 18.279], [0.256, 4.18, 18.295], [-6.544, 6.579, 19.75], [-6.944, 3.784, 19.762], [-3.345, 8.993, 19.762], [-3.749, 6.196, 19.755], [-1.342, 2.978, 19.702], [2.26, 8.179, 19.745], [1.863, 5.377, 19.744], [-4.146, 3.397, 19.725], [-0.543, 8.6, 19.707], [-0.942, 5.787, 19.66]]}, "structure_relaxed_in_r2scan": {"lattice_angstrom": [[4.002, 8.004, 0.0], [-8.004, 4.002, 0.0], [0.48, 4.132, 36.483]], "species": ["Cr", "Cr", "Cr", "Cr", "Cr", "Cr", "Cr", "Cr", "Cr", "Cr", "Cr", "Cr", "Cr", "Cr", "Cr", "Cr", "Cr", "Cr", "Cr", "Cr", "P", "P", "Cr", "P", "Cr", "Cr", "Cr", "Cr", "Cr", "Cr", "P", "P", "P", "In", "In", "In", "In", "In", "P", "P", "P", "P", "P", "Ga", "Ga", "Ga", "Ga", "Ga", "P", "P", "P", "P", "P", "In", "In", "In", "In", "In", "P", "P", "P", "P", "P", "Ga", "Ga", "Ga", "Ga", "Ga", "P", "P", "P", "P", "P", "In", "In", "In", "In", "In", "P", "P", "P", "P", "P", "Ga", "Ga", "Ga", "Ga", "Ga", "P", "P", "P", "P", "P", "In", "In", "In", "In", "In", "P", "P", "P", "P", "P", "Ga", "In", "Ga", "Ga", "Ga", "P", "P", "Cr", "Ga", "Cr", "Cr", "Cr", "Cr", "Cr", "P", "P", "P", "Cr", "Cr", "Cr", "Cr", "Cr", "Cr", "Cr", "Cr", "Cr", "Cr", "Cr", "Cr", "Cr", "Cr", "Cr", "Cr", "Cr", "Cr", "Cr", "Cr", "Cr", "Cr", "Cr", "Cr", "Cr", "Cr", "Cr", "Cr", "Cr", "Cr", "Cr", "Cr", "Cr", "Cr", "Cr", "Cr", "Cr", "Cr", "Cr", "Cr", "Cr", "Cr", "Cr", "Cr", "Cr", "Cr", "Cr", "Cr", "Cr", "Cr"], "cartesian_positions_angstrom": [[0.206, 2.871, -15.464], [0.58, 5.667, -15.414], [-2.604, 3.28, -15.403], [3.777, 8.053, -15.412], [0.962, 8.469, -15.417], [-5.414, 3.655, -15.367], [-4.618, 9.259, -15.404], [-2.212, 6.086, -15.378], [-5.007, 6.453, -15.36], [-1.824, 8.877, -15.354], [-1.428, 1.649, -14.156], [2.117, 6.823, -14.028], [-0.949, 4.511, -14.018], [-0.612, 7.316, -13.956], [-3.425, 7.669, -13.886], [1.776, 4.011, -13.92], [-3.057, 10.475, -13.954], [-6.664, 5.256, -13.958], [-0.166, 10.071, -13.942], [-3.77, 4.861, -13.928], [3.613, 8.082, -12.779], [-5.418, 3.662, -12.767], [0.091, 2.806, -12.722], [-2.428, 3.242, -12.748], [0.656, 5.739, -12.6], [-4.661, 9.21, -12.587], [-5.124, 6.307, -12.505], [-1.791, 9.038, -12.484], [-2.176, 6.039, -12.508], [1.26, 8.639, -12.464], [-0.474, 7.405, -11.569], [-3.445, 7.644, -11.465], [1.572, 3.966, -11.423], [1.944, 6.344, -10.008], [-1.948, 9.941, -9.956], [-2.059, 1.595, -9.959], [-5.915, 5.739, -9.898], [-2.044, 5.601, -9.825], [-4.015, 10.045, -8.422], [-0.008, 1.976, -8.429], [-3.991, 2.035, -8.311], [0.009, 6.005, -8.335], [-4.001, 5.971, -8.228], [-4.002, 3.994, -6.943], [-4.017, 8.038, -7.045], [-0.013, 0.008, -7.053], [0.036, 3.984, -7.062], [-0.027, 8.011, -7.019], [-6.034, 3.997, -5.705], [2.004, 3.999, -5.72], [1.993, 8.002, -5.725], [-1.962, 3.994, -5.713], [-2.021, 8.016, -5.72], [-2.001, 10.005, -4.164], [-6.003, 6.003, -4.164], [2.001, 6.003, -4.164], [-2.001, 2.001, -4.164], [-2.001, 6.003, -4.164], [0.0, 10.005, -2.616], [-4.002, 6.003, -2.616], [-4.002, 10.005, -2.616], [0.0, 2.001, -2.616], [0.0, 6.003, -2.616], [-4.002, 4.002, -1.308], [-4.002, 8.004, -1.308], [0.0, 0.0, -1.308], [0.0, 4.002, -1.308], [0.0, 8.004, -1.308], [-6.003, 4.002, 0.0], [2.001, 4.002, 0.0], [2.001, 8.004, 0.0], [-2.001, 4.002, 0.0], [-2.001, 8.004, 0.0], [-2.001, 10.005, 1.549], [-6.003, 6.003, 1.549], [2.001, 6.003, 1.549], [-2.001, 2.001, 1.549], [-2.001, 6.003, 1.549], [0.0, 10.005, 3.098], [-4.002, 6.003, 3.098], [-4.002, 10.005, 3.098], [0.0, 2.001, 3.098], [0.0, 6.003, 3.098], [-4.002, 4.002, 4.406], [-4.002, 8.004, 4.406], [0.0, 0.0, 4.406], [0.0, 4.002, 4.406], [0.0, 8.004, 4.406], [-5.998, 4.001, 5.715], [1.998, 4.003, 5.713], [2.003, 8.003, 5.734], [-2.02, 3.97, 5.712], [-1.995, 8.008, 5.716], [-5.966, 6.003, 7.262], [-2.041, 5.979, 7.241], [2.011, 5.993, 7.281], [-1.949, 10.018, 7.283], [-2.099, 1.989, 7.311], [-0.014, 2.046, 8.776], [-0.038, 6.062, 8.78], [-3.947, 9.802, 8.811], [-4.005, 5.992, 8.875], [-0.046, 10.017, 9.006], [0.126, 4.038, 10.085], [3.878, 7.905, 10.218], [-3.618, 4.066, 10.246], [-0.548, 7.972, 10.286], [-3.529, 7.9, 10.307], [2.014, 5.431, 11.595], [-1.142, 5.718, 11.694], [-2.106, 7.603, 12.435], [-0.093, 1.488, 12.497], [-2.777, 4.451, 12.581], [0.254, 4.186, 12.58], [0.65, 7.07, 12.569], [-4.453, 10.77, 12.713], [-4.849, 7.808, 12.694], [-1.953, 10.053, 12.801], [-5.176, 5.136, 12.794], [-2.886, 1.727, 12.831], [-4.203, 3.3, 13.985], [-0.57, 8.562, 14.038], [1.864, 5.411, 14.018], [-0.938, 5.817, 14.025], [-1.348, 3.041, 14.041], [-6.877, 3.838, 14.044], [-6.489, 6.65, 14.05], [2.307, 8.156, 14.051], [-3.441, 8.945, 14.097], [-3.65, 6.21, 14.095], [-0.116, 1.392, 15.425], [-5.306, 5.007, 15.43], [0.267, 4.194, 15.435], [-2.135, 7.392, 15.454], [-2.944, 1.801, 15.428], [0.662, 6.998, 15.434], [-1.766, 10.198, 15.44], [-2.522, 4.588, 15.44], [-4.55, 10.613, 15.49], [-4.959, 7.801, 15.494], [-4.136, 3.388, 16.835], [-0.533, 8.588, 16.854], [-0.937, 5.79, 16.832], [-1.337, 2.996, 16.85], [-6.941, 3.79, 16.875], [-3.34, 8.997, 16.882], [-3.744, 6.191, 16.878], [2.271, 8.202, 16.862], [1.865, 5.399, 16.852], [-6.545, 6.598, 16.875], [-5.339, 5.002, 18.274], [-1.744, 10.204, 18.264], [-2.136, 7.4, 18.274], [-2.542, 4.592, 18.255], [-0.134, 1.393, 18.253], [-4.534, 10.603, 18.29], [-4.938, 7.8, 18.289], [-2.942, 1.794, 18.251], [0.668, 6.996, 18.246], [0.261, 4.19, 18.266], [-6.536, 6.571, 19.698], [-6.938, 3.785, 19.727], [-3.34, 8.999, 19.698], [-3.743, 6.196, 19.692], [-1.329, 2.986, 19.657], [2.264, 8.191, 19.701], [1.861, 5.384, 19.69], [-4.134, 3.401, 19.685], [-0.54, 8.612, 19.67], [-0.939, 5.802, 19.625]]}}], "notes_on_the_results": {"notes": ["in cells 1 and 2 the two interfaces together are rich in the semiconductor's anions, as the search could choose among a face's endings and add atoms; a real contact with fewer to draw on could have another barrier", "the search could add or remove atoms at the chemical potentials given, as if from a reservoir, and the interface energy includes what that gained; had the two crystals been their only source, with pure elements left over or the alloy's proportions shifted, the same cells would give 1.27 J/m², or less if those elements reacted in turn", "along (001) this ordered alloy is a stack of pure planes, and the search tried only three of each face's four endings, so which parent compound's layer meets the contact, and a surplus of up to a plane, may come from that limit or from only a slight preference"]}, "run_times": ["structure search with the learned potential PET-MAD, 6 runs (103 to 170 atoms): 683 to 1,414 s each on 16 vCPUs (AMD EPYC).", "r²SCAN relaxation in our DFT code, 2 runs (142 to 170 atoms): 181 to 302 s each on 16 vCPUs (AMD EPYC).", "r²SCAN single point in our DFT code (142 atoms): 1,996 s on 16 vCPUs (Intel Xeon).", "r²SCAN single point in our DFT code (170 atoms): 179 s on 60 vCPUs (AMD EPYC)."]}